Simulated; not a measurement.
{"material": "amorphous AlSmO₃ on 4H-SiC", "family": "amorphous insulators on GaN and silicon carbide", "design": {"channel": "4H-SiC", "host": "Al", "guest": "Sm", "share": 0.5, "nitrogen": 0}, "what": "one cell of amorphous AlSmO₃", "formula": "Al21Sm21O63", "method": "Quenched from the melt with the learned potential PET-MAD, which also gave the vibrations, and relaxed with its cell in r²SCAN (our DFT code). The gap with vibrations is from one snapshot, so its difference from the gap at rest is noisy. A gap is at Γ. It passes over one filled level for every 20 anions, and up to as many empty ones that are spread over fewer than ten atoms. The optical permittivity is from r²SCAN in VASP.", "check_against_measurements": {"summary": "Barriers for holes were compared with 18 photoemission values from three groups, mostly of simple oxides on GaN. A change of insulator within one group's values was 0.63 eV off, against 1.03 eV for predicting no change, but among the metal oxides alone it was hardly better than predicting no change. Barriers for electrons failed the same check (1.6 eV off, no better than no change), and oxynitrides, the interface's own dipole and the other properties are unchecked.", "properties": {"barrier for holes": {"bar": "missed, with an error in a change of 0.63 eV, where 0.5 was allowed and predicting no change gives 1.03", "least_change_taken_as_resolved": "0.65 eV"}}, "failed": {"barrier for electrons": "an error in a change of 1.63 eV, against a bar of 0.50 and 1.60 for predicting no change"}}, "known_limit": "Against 12 measured cases on GaN and SiC, ten of this method's conduction edges were within about 0.8 eV, as often high as low. MgO's was about 3 eV too low, and that of an oxide of Al and Ti 1.5 eV too high. So a change in the barrier for electrons between insulators was no better than predicting none. Where our DFT code holds a lanthanide's 4f shell in the core, it uses pslibrary's PAW files with an added f projector. That projector was set by agreement with VASP, so a repeat in VASP isn't wholly independent.", "caveats": ["The learned potential treated Sm as Y. DFT has Sm with its 4f shell in the core, so the edges leave out any 4f levels.", "By our own rule, a cell is partly crystallised if its cations' strongest Bragg peak is over half a perfect crystal's. Glassy ones have 0.15 to 0.4 of it, and some lie between.", "The hybrid's gaps of these glasses can miss those of real films by about 2 eV either way. Silica's is 9.9 eV against a measured 8.9 (Afanas'ev and Stesmans, 2000), and MgO's barriers on GaN are 2.3 eV for holes and 0.1 for electrons, against a measured 1.2 and 2.8 (Supardan and colleagues, 2019)."], "quench_ps": 14.1, "partly_crystallised": false, "density_g_cm3": 5.117, "optical_permittivity_zz": 3.26, "gap_ev": {"r2scan": 4.1, "hse06": 5.116, "dielectric_dependent_pbe0": 6.372, "dielectric_dependent_pbe0_with_vibrations": 6.161}, "cations": {"Al": {"anions_around": 4.095, "median_bond_angstrom": 1.766}, "Sm": {"anions_around": 6.286, "median_bond_angstrom": 2.372}}, "largest_force_left_ev_angstrom": 0.052, "structure_from_learned_potential": {"lattice_angstrom": [[11.411, 0.0, 0.0], [0.0, 11.411, 0.0], [0.0, 0.0, 11.411]], "sites_fractional": [["O", 0.9217, 0.6712, 0.3694], ["Sm", 0.9252, 0.1171, 0.6799], ["O", 0.9127, 0.8717, 0.9222], ["O", 0.789, 0.1657, 0.5546], ["O", 0.3562, 0.3489, 0.7692], ["O", 0.1053, 0.6228, 0.203], ["Al", 0.3285, 0.6493, 0.9969], ["Al", 0.9175, 0.387, 0.7105], ["Sm", 0.4339, 0.9469, 0.104], ["Al", 0.5479, 0.2293, 0.9858], ["Al", 0.4381, 0.2252, 0.731], ["Al", 0.5922, 0.6503, 0.4865], ["Al", 0.2049, 0.5722, 0.4759], ["O", 0.4438, 0.3458, 0.9978], ["O", 0.3435, 0.5933, 0.1396], ["O", 0.2051, 0.732, 0.9718], ["Al", 0.8913, 0.8415, 0.7721], ["O", 0.6002, 0.0691, 0.4407], ["O", 0.5787, 0.7438, 0.7614], ["Sm", 0.083, 0.2354, 0.076], ["O", 0.3997, 0.0379, 0.2841], ["O", 0.0714, 0.4882, 0.4241], ["Sm", 0.3395, 0.3965, 0.1441], ["Al", 0.0072, 0.5631, 0.3081], ["O", 0.2744, 0.6623, 0.3693], ["O", 0.0006, 0.3004, 0.6091], ["O", 0.6166, 0.6298, 0.9891], ["O", 0.5607, 0.5738, 0.3571], ["O", 0.6527, 0.3109, 0.4307], ["Sm", 0.1628, 0.8589, 0.6353], ["Sm", 0.9408, 0.0514, 0.277], ["Al", 0.8281, 0.3826, 0.1526], ["O", 0.0146, 0.489, 0.78], ["Sm", 0.711, 0.9093, 0.529], ["O", 0.5366, 0.1235, 0.0938], ["O", 0.3311, 0.5339, 0.8996], ["O", 0.2944, 0.9177, 0.5064], ["O", 0.8557, 0.6876, 0.7658], ["Al", 0.2879, 0.8393, 0.8806], ["O", 0.8669, 0.2663, 0.7943], ["Sm", 0.4825, 0.4109, 0.4572], ["O", 0.9035, 0.3017, 0.0413], ["Sm", 0.9368, 0.6564, 0.569], ["Sm", 0.1804, 0.4162, 0.847], ["O", 0.7697, 0.0515, 0.2035], ["Sm", 0.0766, 0.868, 0.0366], ["O", 0.26, 0.8331, 0.1937], ["Al", 0.8688, 0.7985, 0.2965], ["O", 0.9821, 0.623, 0.9908], ["O", 0.2382, 0.2423, 0.1946], ["Al", 0.8088, 0.2386, 0.9351], ["O", 0.3405, 0.817, 0.7334], ["O", 0.7972, 0.4921, 0.8684], ["Sm", 0.6865, 0.5745, 0.715], ["O", 0.6185, 0.888, 0.9653], ["O", 0.4193, 0.767, 0.958], ["O", 0.7289, 0.7088, 0.5376], ["O", 0.7529, 0.7722, 0.2014], ["O", 0.5794, 0.4673, 0.8368], ["O", 0.8356, 0.4731, 0.6088], ["Al", 0.2437, 0.6845, 0.2203], ["O", 0.959, 0.867, 0.1915], ["O", 0.2885, 0.4449, 0.4964], ["O", 0.0048, 0.2119, 0.3767], ["O", 0.5176, 0.2389, 0.6008], ["O", 0.772, 0.0897, 0.932], ["Al", 0.6773, 0.4782, 0.9669], ["Sm", 0.3789, 0.8352, 0.3586], ["Al", 0.6418, 0.1924, 0.5248], ["Sm", 0.2072, 0.0792, 0.8197], ["O", 0.8533, 0.9134, 0.4013], ["O", 0.53, 0.1734, 0.8431], ["Al", 0.9178, 0.5838, 0.863], ["Sm", 0.615, 0.6523, 0.1876], ["O", 0.7963, 0.2848, 0.2634], ["Al", 0.0489, 0.5343, 0.0885], ["O", 0.0961, 0.0555, 0.6633], ["Al", 0.343, 0.181, 0.2909], ["O", 0.5059, 0.7782, 0.513], ["O", 0.1463, 0.8953, 0.8316], ["O", 0.2997, 0.1967, 0.4374], ["Al", 0.478, 0.8182, 0.6648], ["Sm", 0.7866, 0.9251, 0.0642], ["O", 0.7192, 0.4845, 0.1198], ["Al", 0.5654, 0.7509, 0.9146], ["O", 0.5053, 0.809, 0.2157], ["O", 0.1346, 0.6654, 0.5749], ["O", 0.5548, 0.5369, 0.5842], ["O", 0.7921, 0.9527, 0.7105], ["O", 0.1401, 0.2394, 0.8954], ["O", 0.315, 0.977, 0.9544], ["Sm", 0.145, 0.2971, 0.4782], ["O", 0.9724, 0.8301, 0.6407], ["O", 0.6788, 0.3108, 0.9823], ["O", 0.5443, 0.9603, 0.6535], ["Sm", 0.4064, 0.0634, 0.5264], ["Sm", 0.8535, 0.3202, 0.4464], ["Al", 0.439, 0.4331, 0.8665], ["O", 0.1547, 0.4323, 0.0432], ["O", 0.0415, 0.0573, 0.1013], ["O", 0.4491, 0.3014, 0.2769], ["Sm", 0.6329, 0.1711, 0.2612], ["O", 0.3399, 0.1164, 0.6959], ["O", 0.9537, 0.4675, 0.1988], ["Sm", 0.6382, 0.0116, 0.82]]}, "structure_after_r2scan": {"lattice_angstrom": [[12.106, 0.056, 0.122], [0.056, 11.081, 0.172], [0.122, 0.172, 11.451]], "sites_fractional": [["O", 0.913, 0.6445, 0.3535], ["Sm", 0.9344, 0.1005, 0.6441], ["O", 0.9087, 0.8897, 0.9138], ["O", 0.7817, 0.1708, 0.5482], ["O", 0.3822, 0.3568, 0.7567], ["O", 0.1001, 0.6326, 0.1966], ["Al", 0.3278, 0.6518, 0.0021], ["Al", 0.9209, 0.3851, 0.718], ["Sm", 0.4186, 0.9519, 0.1257], ["Al", 0.5559, 0.2172, 0.9744], ["Al", 0.4542, 0.226, 0.7172], ["Al", 0.5846, 0.6416, 0.501], ["Al", 0.1639, 0.551, 0.4922], ["O", 0.4544, 0.3309, 0.9849], ["O", 0.3336, 0.5968, 0.1467], ["O", 0.2105, 0.7363, 0.9733], ["Al", 0.8854, 0.8538, 0.7701], ["O", 0.6078, 0.077, 0.4239], ["O", 0.5717, 0.7455, 0.7757], ["Sm", 0.0829, 0.2554, 0.0599], ["O", 0.3924, 0.0591, 0.293], ["O", 0.0628, 0.4649, 0.4107], ["Sm", 0.3352, 0.3994, 0.1116], ["Al", 0.0102, 0.5489, 0.2937], ["O", 0.2555, 0.6131, 0.3791], ["O", 0.9932, 0.3011, 0.6152], ["O", 0.5889, 0.6072, 0.0096], ["O", 0.5253, 0.5928, 0.3722], ["O", 0.6509, 0.3236, 0.4056], ["Sm", 0.1699, 0.867, 0.6345], ["Sm", 0.9396, 0.0592, 0.2747], ["Al", 0.8466, 0.3795, 0.1472], ["O", 0.0047, 0.4856, 0.7951], ["Sm", 0.6978, 0.9133, 0.5179], ["O", 0.5443, 0.1126, 0.0896], ["O", 0.3488, 0.532, 0.9083], ["O", 0.3044, 0.9064, 0.5015], ["O", 0.8633, 0.6973, 0.7569], ["Al", 0.2906, 0.8499, 0.8869], ["O", 0.8615, 0.2572, 0.7903], ["Sm", 0.4775, 0.3989, 0.4502], ["O", 0.8972, 0.291, 0.0308], ["Sm", 0.9198, 0.6986, 0.5522], ["Sm", 0.1968, 0.4437, 0.801], ["O", 0.7693, 0.0498, 0.2146], ["Sm", 0.0612, 0.8678, 0.023], ["O", 0.2687, 0.8223, 0.2225], ["Al", 0.866, 0.7844, 0.2929], ["O", 0.9849, 0.6508, 0.9804], ["O", 0.2343, 0.2506, 0.1947], ["Al", 0.8038, 0.2311, 0.9302], ["O", 0.3418, 0.8211, 0.7412], ["O", 0.7926, 0.514, 0.8909], ["Sm", 0.6949, 0.5699, 0.7161], ["O", 0.6245, 0.8635, 0.9756], ["O", 0.4157, 0.7715, 0.9654], ["O", 0.715, 0.7024, 0.5328], ["O", 0.7462, 0.7678, 0.2168], ["O", 0.5906, 0.4623, 0.8426], ["O", 0.8425, 0.4778, 0.6172], ["Al", 0.2331, 0.6725, 0.2333], ["O", 0.9438, 0.8644, 0.1863], ["O", 0.2085, 0.4404, 0.5942], ["O", 0.9948, 0.1653, 0.435], ["O", 0.531, 0.2399, 0.5869], ["O", 0.7539, 0.084, 0.9355], ["Al", 0.6753, 0.4713, 0.9783], ["Sm", 0.3843, 0.777, 0.3773], ["Al", 0.6485, 0.2018, 0.5063], ["Sm", 0.2278, 0.0986, 0.8131], ["O", 0.8642, 0.8759, 0.4188], ["O", 0.5362, 0.1677, 0.8314], ["Al", 0.9154, 0.5914, 0.8647], ["Sm", 0.6134, 0.6444, 0.2013], ["O", 0.8405, 0.2766, 0.2663], ["Al", 0.0595, 0.5553, 0.0696], ["O", 0.1256, 0.0842, 0.6408], ["Al", 0.3441, 0.2068, 0.2885], ["O", 0.5023, 0.7673, 0.5361], ["O", 0.1562, 0.9106, 0.8329], ["O", 0.3271, 0.2401, 0.4384], ["Al", 0.4756, 0.8191, 0.6784], ["Sm", 0.7778, 0.9226, 0.0692], ["O", 0.7269, 0.4683, 0.1303], ["Al", 0.554, 0.7378, 0.9293], ["O", 0.5065, 0.8102, 0.2314], ["O", 0.1053, 0.6786, 0.5592], ["O", 0.5635, 0.5147, 0.5891], ["O", 0.7794, 0.9429, 0.6986], ["O", 0.154, 0.2646, 0.8793], ["O", 0.322, 0.9886, 0.9536], ["Sm", 0.1509, 0.2512, 0.5189], ["O", 0.9789, 0.8785, 0.6516], ["O", 0.6792, 0.3019, 0.9873], ["O", 0.5408, 0.9611, 0.6478], ["Sm", 0.4195, 0.06, 0.5026], ["Sm", 0.872, 0.3317, 0.4553], ["Al", 0.4535, 0.4324, 0.8618], ["O", 0.1593, 0.4557, 0.0223], ["O", 0.0453, 0.0646, 0.1018], ["O", 0.448, 0.3201, 0.2567], ["Sm", 0.6446, 0.1927, 0.2404], ["O", 0.3517, 0.1287, 0.6758], ["O", 0.9698, 0.4646, 0.1708], ["Sm", 0.6353, 0.9926, 0.8192]]}, "run_times": ["r²SCAN and HSE06 on the channel's crystal in our DFT code (8 atoms): 8 s on 16 vCPUs (Intel Xeon).", "melt, quench and vibrations of the glass with PET-MAD, 6 runs (105 atoms): 2,243 to 2,611 s each on 4 vCPUs (AMD EPYC).", "r²SCAN relaxation of the glass in our DFT code, 6 runs (105 atoms): 200 to 678 s each on 16 vCPUs (AMD EPYC, Intel Xeon).", "levels of the glass in our DFT code, once with HSE06 and twice with dielectric-dependent PBE0, 6 runs (105 atoms): 163 to 250 s each on 16 vCPUs (AMD EPYC).", "melt and quench of the insulator on the channel with PET-MAD, 10 runs (280 atoms): 1,163 to 2,334 s each on 16 vCPUs (AMD EPYC).", "r²SCAN relaxation of the stack in our DFT code, 10 runs (376 atoms): 213 to 348 s each on 16 vCPUs (AMD EPYC)."]}